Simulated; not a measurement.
{"material": "amorphous Sb₅₅P₈Se₂₅S₁₂", "family": "selector and phase-change alloys", "design": {"base": "Sb", "second": "P", "second_percent": 8, "third": "Se", "third_percent": 25, "fourth": "S", "fourth_percent": 12}, "nominal_atomic_percent": {"P": 8.0, "S": 12.0, "Sb": 55.0, "Se": 25.0}, "method": "A learned potential (a NEP) cooled 6 melts of about 100 atoms (starting temperature 1200 K) at 0.7 K/ps, under 0.3 GPa, and another, PET-MAD, annealed them. r²SCAN+rVV10 then relaxed each glass's atoms and volume at 0 K. The melts were cooled under a load, which was chosen to bring six trial glasses near their measured densities. So fast a quench leaves more disorder than a real glass has, and the composition may really crystallise or unmix. The cells were relaxed in r²SCAN+rVV10 at one k-point, without spin, first by VASP and then more tightly by our DFT code, which moved a cell's atoms by up to 0.76 Å. The density, the neighbours, the spectrum and HSE06's levels are our DFT code's, of the cells as it left them. The moduli, the formation energy and any dielectric constant are VASP's, of the cells as VASP had left them. A cell counts as relaxed if no force is over 0.15 eV/Å. A learned potential proposes how the ions follow a strain or a field, and directions in which it slides are pinned. That can leave one cell's modulus a fifth too high. The moduli are Voigt's averages, an upper bound. Neighbours are counted within 0.4 Å of the sum of their covalent radii but not across four-membered rings, and their means are over the atoms. The mean bond length averages each kind of bond's median. The formation energy is from the elements' crystals and molecules, whose runs had their own cutoff and k-meshes, with no correction. The electrons' responses are plain r²SCAN's. The spectrum is our DFT code's, of independent electrons on a 2×2×2 mesh, with the empty bands raised by HSE06's shift. Tauc's line is fitted where α is 100,000 to 400,000 per cm. The index is at 1550 nm, from that spectrum alone. The index leaves out the defects' absorption, below the Tauc gap or under 0.25 eV in r²SCAN. A nearly gapless cell's index can be a fifth from the others'. In plain r²SCAN the mean gap of the cells is 0.47 eV at Γ, but 0.25 eV on the spectrum's mesh, so a gap at Γ can overstate a cell's band gap.", "check_against_measurements": {"summary": "Against measurements on chalcogenide films and glasses, this method's mean error, and its root-mean-square error in a change, were: density 3% low and 4% (32 cases, and 1 with no value); Young's modulus 14% low and 20% (32 cases); index 7% high and 11% (18 cases); dielectric constant κ 4% high and 24% (8 cases, and 2 with no value); Tauc gap 22% low and 29% (27 cases). Over amorphous materials of all sorts, they were 1% high and 2% for 50 bond lengths, and 1% high and 13% for 53 coordination numbers. Between like materials the Tauc gap did no better than predicting no change. There were too few cases to judge dielectric constant κ. No formation energy or thermal conductivity was compared. The check didn't have our DFT code's relaxation, spectra and levels, so the errors with those are untested.", "properties": {"density": {"bar": "met", "least_change_taken_as_resolved": "10%"}, "Young's modulus": {"bar": "missed, with an error in a change of 20%, against a bar of 13% and 44% for predicting no change", "least_change_taken_as_resolved": "22%"}, "refractive index": {"bar": "missed, with an error in a change of 11%, against a bar of 3.5% and 22% for predicting no change", "least_change_taken_as_resolved": "13%"}, "mean bond length": {"bar": "missed, with an error in a change of 2.7% among films, against a bar of 2% and 22% for predicting no change", "least_change_taken_as_resolved": "4%"}, "mean coordination number": {"bar": "missed, with an error in a change of 13% (15% among films), against a bar of 10% and 69% for predicting no change", "least_change_taken_as_resolved": "17%"}}, "failed": {"Tauc gap, between like materials": "an error in a change of 29%, against a bar of 9% and 24% for predicting no change"}}, "density_g_per_cm3": {"mean": 5.264, "standard_error": 0.022, "cells": 6}, "youngs_modulus_gpa": null, "refractive_index": {"mean": 4.5, "standard_error": 0.074, "cells": 6}, "tauc_gap_ev": {"mean": 0.608, "standard_error": 0.064, "cells": 6}, "mean_coordination": {"mean": 2.783, "standard_error": 0.019, "cells": 6}, "mean_bond_length_angstrom": {"mean": 2.679, "standard_error": 0.003, "cells": 6}, "formation_energy_ev_per_atom": {"mean": -0.044, "standard_error": 0.002, "cells": 6}, "reuss_lower_bound_on_youngs_modulus_gpa": null, "neighbours": {"P": {"P": {"number": 1.792, "median_distance_angstrom": 2.235}, "S": {"number": 0.208, "median_distance_angstrom": 2.113}, "Sb": {"number": 1.104, "median_distance_angstrom": 2.618}, "Se": {"number": 0.083, "median_distance_angstrom": 2.258}}, "S": {"P": {"number": 0.139, "median_distance_angstrom": 2.113}, "Sb": {"number": 1.889, "median_distance_angstrom": 2.499}}, "Sb": {"P": {"number": 0.161, "median_distance_angstrom": 2.618}, "S": {"number": 0.412, "median_distance_angstrom": 2.499}, "Sb": {"number": 1.655, "median_distance_angstrom": 2.905}, "Se": {"number": 0.958, "median_distance_angstrom": 2.654}}, "Se": {"P": {"number": 0.027, "median_distance_angstrom": 2.258}, "Sb": {"number": 2.107, "median_distance_angstrom": 2.654}}}, "spectrum": {"note": "Near and below the gap it includes the defect states that so fast a quench leaves. There one cell's transition can dominate, and so coarse a mesh can exaggerate it. Points that those lowest transitions dominate are left out.", "photon_energy_ev": [0.1, 1.1, 1.6, 2.1, 2.6, 3.1, 3.6], "epsilon_2": [0.0, 7.256, 11.842, 15.338, 17.134, 16.714, 15.752]}, "each_cells_hse06_gap_between_levels_at_gamma_ev": [0.838, 0.624, 0.408, 0.917, 0.45, 0.544], "hse06_shift_of_the_spectrum_ev": 0.255, "each_cells_refractive_index": [4.426, 4.408, 4.773, 4.33, 4.701, 4.399], "notes_on_the_results": {"why_null": "Values of youngs_modulus_gpa and reuss_lower_bound_on_youngs_modulus_gpa that aren't known to be sound are left out.", "remarks": ["Cell 2 gave no response to a field. The electrons didn't reach self-consistency.", "Cell 3 gave no response to a field. As VASP had left it, its gap in r²SCAN is under 0.25 eV, which is too narrow for a finite field.", "Cell 4 gave no response to a field. The electrons didn't reach self-consistency.", "HSE06's highest filled and lowest empty levels at Γ may be a defect's.", "HSE06's shift is how much further apart it puts the six levels on each side of the gap, on average, than r²SCAN does.", "Tauc's line is fitted to the cells' mean r²SCAN spectrum of independent electrons, raised by HSE06's shift, where α is 100,000 to 400,000 cm⁻¹.", "The cells that have a spectrum have a mean density of 5.264 g/cm³.", "These cells' mean spectrum absorbs at the index's wavelength (α is about 40,000 cm⁻¹), so that figure is the real part."]}, "run_times": ["melt and quench on a learned NEP in LAMMPS, and an anneal on PET-MAD-S 1.6, 6 runs (99 to 101 atoms): 752 to 999 s each on 4 vCPUs (AMD EPYC, Intel Xeon).", "r²SCAN+rVV10 relaxation in our DFT code, 6 runs (99 to 101 atoms): 85 to 528 s each on 8 vCPUs (AMD EPYC, Intel Xeon).", "r²SCAN optical spectrum and HSE06 levels in our DFT code, 6 runs (99 to 101 atoms): 130 to 253 s each on 16 vCPUs (AMD EPYC, Intel Xeon)."]}